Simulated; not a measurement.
{"formula": "LaY2Te3", "space_group": "P-3m1", "property": "plasma frequency and Fermi velocity", "method": {"name": "r²SCAN+rVV10", "program": "The DFT code and BoltzTraP2 26.3.1", "known_error": "In our tests on 28 metals, its plasma frequencies missed the measured ones by 13% in the median and were mostly too high, most of all in the magnets Fe and FeSn, at 1.7 and 2.6 times the measured."}, "notes": ["BoltzTraP2 interpolated the bands from 2234 irreducible k-points. The sums over the Fermi surface are at 300 K, without spin–orbit coupling. The plasma frequency is Drude's, unscreened. All electrons are taken to have one mean free path λ, which isn't calculated. Correlations that make electrons heavier are left out."], "structure": {"cell": {"a": 4.395, "c": 10.924}, "sites": [["La", "1a", 0, 0, 0], ["Y", "2d", "1/3", "2/3", 0.3375], ["Te", "1b", 0, 0, 0.5], ["Te", "2d", "1/3", "2/3", 0.8183]], "relaxed_in": "r²SCAN+rVV10", "starting_structure": "a calculated one from the Open Quantum Materials Database"}, "values": {"plasma_frequency_eV": 4.99, "rms_fermi_velocity_1e5_m_per_s": 6.92, "resistivity_times_mean_free_path_1e-16_ohm_m2": 14.5, "lowest_plasma_frequency_eV": 4.89, "highest_plasma_frequency_eV": 5.18, "resistivity_times_mean_free_path_along_best_axis_1e-16_ohm_m2": 13.7, "resistivity_times_mean_free_path_along_worst_axis_1e-16_ohm_m2": 15.0}, "ground_state": {"method": "r²SCAN+rVV10", "program": "dft", "energy_above_hull_meV_per_atom": 18, "magnetic_order": "none"}, "notes_on_the_results": {"notes": ["The plasma frequency is 4.89 eV in the ab plane and 5.18 along c, with a root mean square of 4.99. On their own k-mesh, these sums have 0.61 states per eV and atom at the Fermi level.", "The resistivity times λ is 15.0 × 10⁻¹⁶ Ω m² in the ab plane and 13.7 along c, with a harmonic mean of 14.5."]}, "run_times": {"this_property": ["r²SCAN+rVV10 single point with band energies (6 atoms, 243 k-points, bands at 60 k-points): 14 s on 4 vCPUs (AMD EPYC).", "r²SCAN+rVV10 single point with band energies, 8 runs (6 atoms, 243 k-points): from 6 s (bands at 119 k-points) to 31 s (bands at 2,234 k-points) on 16 vCPUs, summing to 1.9 min.", "BoltzTraP2, band interpolation and Boltzmann transport, 5 runs (6 atoms, 6 bands): from 6 s (60 irreducible k-points) to 28 s (2,234 irreducible k-points) on 4 vCPUs (AMD EPYC), summing to 53 s.", "Together these used 34 vCPU-minutes."]}}